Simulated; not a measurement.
{"formula": "TlP5", "space_group": "Pmc2_1", "property": "Seebeck coefficient against doping and temperature", "of": {"carriers": "electrons"}, "method": {"name": "Boltzmann equation at a constant relaxation time, on HSE06's bands with spin–orbit coupling, as our own script fitted them to its levels and r²SCAN's", "program": "The DFT code and BoltzTraP2 26.3.1", "known_error": "In our only tests with gaps over 1 eV in r²SCAN, on three oxides and TiCoSb, whose gaps reach 2.2 eV, it fell short of all 14 measured coefficients, typically by a third. Our checks add no k-points between the lines that a note describes, so a value can occasionally be off by several times what they show, above all where many bands cross near an edge, as in a supercell."}, "notes": ["Each mass is that of one parabolic band with as many electrons and the same conductivity or Seebeck coefficient.", "The values without an axis are for grains of all orientations side by side.", "While one sign of carrier conducts, the coefficient depends on how the relaxation time changes with energy, and not on its length. The second set of values has scattering in proportion to the density of states, which in doped crystals missed measurements by more, nearly always falling short, and sometimes had the wrong sign.", "The highest power factor is sought among the dopings of 10¹⁷ to 10²¹ per cm³ that give the coefficient the carriers' own sign, and leave the Fermi level within 0.5 eV of the gap.", "Doping only moves the Fermi level in the static crystal's bands, which is crude at 10²¹ per cm³. Phonon drag and polarons are left out, and whether the crystal can be so doped or so heated isn't calculated.", "The remaining notes are on the crystal's structure and ground state.", "The gap in r²SCAN is typically 20 to 30% too narrow, by our tests."], "caution": "The crystal's structure or ground state is in some doubt; see the notes after the results.", "values": {"net_doping_per_cm3": [1e+18, 1e+19, 1e+20, 1e+21], "seebeck_coefficient_microvolt_per_K": {"300 K": [-489, -301, -154, -48], "600 K": [-623, -426, -239, -83], "900 K": [-681, -483, -289, -111]}, "seebeck_coefficient_with_scattering_by_density_of_states_microvolt_per_K": {"300 K": [-369, -179, -52, -29], "600 K": [-506, -310, -138, -44], "900 K": [-586, -389, -202, -65]}, "seebeck_coefficient_by_axis_microvolt_per_K": {"a": {"300 K": [-481, -293, -137, -9], "600 K": [-590, -393, -203, -56], "900 K": [-649, -451, -258, -102]}, "b": {"300 K": [-469, -282, -143, -51], "600 K": [-615, -418, -235, -81], "900 K": [-675, -477, -284, -103]}, "c": {"300 K": [-515, -326, -172, -55], "600 K": [-645, -448, -258, -92], "900 K": [-697, -499, -303, -119]}}, "conductivity_over_relaxation_time_1e18_per_ohm_m_s": {"300 K": [0.041, 0.39, 3.3, 21], "600 K": [0.029, 0.29, 2.7, 20], "900 K": [0.023, 0.23, 2.2, 17]}, "conductivity_over_relaxation_time_by_axis_1e18_per_ohm_m_s": {"a": {"300 K": [0.031, 0.3, 2.5, 7.8], "600 K": [0.019, 0.19, 1.7, 7.7], "900 K": [0.013, 0.13, 1.2, 7.2]}, "b": {"300 K": [0.047, 0.45, 3.4, 22], "600 K": [0.03, 0.3, 2.7, 20], "900 K": [0.023, 0.23, 2.2, 17]}, "c": {"300 K": [0.044, 0.43, 4.2, 34], "600 K": [0.038, 0.38, 3.7, 31], "900 K": [0.034, 0.34, 3.3, 28]}}, "undoped_seebeck_coefficient_microvolt_per_K": {"900 K": -247}, "undoped_seebeck_coefficient_with_scattering_by_density_of_states_microvolt_per_K": {"900 K": -620}, "undoped_seebeck_coefficient_by_axis_microvolt_per_K": {"a": {"900 K": 407}, "b": {"900 K": -330}, "c": {"900 K": -793}}, "undoped_conductivity_over_relaxation_time_1e18_per_ohm_m_s": {"900 K": 0.00027}, "undoped_conductivity_over_relaxation_time_by_axis_1e18_per_ohm_m_s": {"a": {"900 K": 0.00027}, "b": {"900 K": 0.00026}, "c": {"900 K": 0.00029}}, "undoped_carriers_of_each_sign_per_cm3": {"900 K": 7300000000000000.0}, "fermi_level_above_the_conduction_band_bottom_eV": {"300 K": [-0.07, -0.01, 0.07, 0.22], "600 K": [-0.23, -0.11, 0.02, 0.21], "900 K": [-0.41, -0.23, -0.05, 0.19]}, "conductivity_mass_in_electron_masses": {"300 K": [0.69, 0.72, 0.84, 1.3], "600 K": [0.97, 0.98, 1.0, 1.4], "900 K": [1.2, 1.2, 1.3, 1.6]}, "seebeck_mass_in_electron_masses": {"300 K": [0.96, 1.0, 1.4, 1.6], "600 K": [1.4, 1.4, 1.4, 1.5], "900 K": [1.4, 1.4, 1.4, 1.4]}, "highest_power_factor_over_relaxation_time_1e10_W_per_m_K2_s": {"300 K": 8.2, "600 K": 19, "900 K": 26}, "doping_at_that_power_factor_per_cm3": {"300 K": 2e+20, "600 K": 3e+20, "900 K": 4e+20}, "seebeck_coefficient_at_that_power_factor_microvolt_per_K": {"300 K": -126, "600 K": -156, "900 K": -173}, "gap_of_these_bands_eV": 1.67}, "structure": {"cell": {"a": 6.507, "b": 7.106, "c": 12.334}, "sites": [["Tl", "2a", 0, 0.0247, 0], ["Tl", "2b", 0.5, 0.2223, 0.3412], ["P", "2a", 0, 0.3483, 0.8313], ["P", "2a", 0, 0.3521, 0.2992], ["P", "2a", 0, 0.3877, 0.1266], ["P", "2b", 0.5, 0.1805, 0.9817], ["P", "2b", 0.5, 0.352, 0.834], ["P", "2b", 0.5, 0.3851, 0.1125], ["P", "4c", 0.2499, 0.2248, 0.7329], ["P", "4c", 0.2466, 0.4107, 0.5833]], "relaxed_in": "r²SCAN", "starting_structure": "a measured one from the Crystallography Open Database"}, "ground_state": {"method": "r²SCAN", "program": "dft", "energy_above_hull_meV_per_atom": 0, "magnetic_order": "none"}, "notes_on_the_results": {"notes": ["The bands are r²SCAN's, corrected by a fit to HSE06's own levels at 47 k-points. Near the edges the fit misses a point that is left out of it by about 6 meV, on average.", "The bands have a gap of 1.67 eV, against a gap of 1.35 eV in r²SCAN with spin–orbit coupling.", "The sums count the calculated bands' states within 1.2 eV of the band edges, with BoltzTraP2's limit on the Fermi function's argument (fd._FD_XMAX) set to 60. For the second set, our script finds the mean squared velocity at each energy in bins of 0.005 meV, on up to eight randomly shifted k-meshes.", "BoltzTraP2 interpolated the bands from 828 k-points that symmetry leaves distinct, and misses further points near the edges by about 1 meV. The crystal's lattice planes lie up to 12.3 Å apart, so each k-point near a band edge was put on a line of 16 across the zone, at right angles to those planes. As a check, the sums were repeated with lines of half as many, and with a Fourier series that is smoother from one line to the next, each time with other random shifts. That changes the given tables of Seebeck coefficients and conductivities by 3% or less, with a coefficient's size taken as at least 86 μV/K and at most 500.", "The undoped values hang on the gap, and the coefficient above all on the assumption that electrons and holes have the same relaxation time. At 900 K they hold only for a perfect crystal, since a real one's defects can outnumber so few carriers. At 300 and 600 K so few carriers cross the gap that they aren't given.", "The remaining notes are on the crystal's structure and ground state.", "Its volume ends 5% larger than in the measured structure from which it began, which is beyond the usual error."]}, "run_times": {"this_property": ["r²SCAN+SOC single point with band energies, 8 runs (24 atoms, 18 k-points): from 13 s (bands at 4 k-points) to 2.4 min (bands at 62 k-points) on 16 vCPUs, summing to 9.8 min.", "Gaussian-process model of a hybrid's correction to the bands, 4 runs: 2 to 4 s each on 4 vCPUs (AMD EPYC), summing to 12 s.", "HSE06+SOC single point with band energies, 4 runs (24 atoms, 8 k-points, light settings): from 2.1 min (bands at 9 k-points) to 4.9 min (bands at 12 k-points) on 32 vCPUs, summing to 12 min.", "r²SCAN+SOC single point with band energies, 7 runs (24 atoms, 18 k-points): from 1.7 min to 7.6 min (both of those: bands at 85 k-points) on 16 vCPUs (Intel Xeon), summing to 31 min.", "BoltzTraP2, band interpolation and Boltzmann transport, 3 runs (24 atoms, 34 bands): from 17 s (431 irreducible k-points) to 22 s (828 irreducible k-points) on 4 vCPUs (AMD EPYC), summing to 58 s.", "Together these used 17 vCPU-hours."]}}